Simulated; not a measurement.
{"series": "Guests on sites of Ni at the top of the slip by 1/6[1 1 -2] on (1 1 1) in fcc Ni", "what_changes": "the guest", "about": "These values are gathered from the members' own records, and the series may have further members that aren't given here. A pair of members is compared in the methods that have both. The methods disagree on it if two put it in opposite orders, each by more than any stated margin, and it's otherwise too close to tell if one is within that margin. Signs are counted likewise. A percentage is null where the mean size is within the margin. Agreement between methods doesn't show that they're right.", "quantities": [{"quantity": "the segregation energy on the site nearest the fault's middle, in eV", "methods_and_checks": ["Each energy is against a site far from the fault, and is negative where the fault binds the guest. These segregation energies haven't been checked against measurements."], "members": [{"member": "a vacancy of Ni"}, {"member": "Li on a site of Ni"}, {"member": "Be on a site of Ni"}, {"member": "Mg on a site of Ni"}, {"member": "Al on a site of Ni"}, {"member": "Si on a site of Ni"}, {"member": "P on a site of Ni"}, {"member": "S on a site of Ni"}, {"member": "Ca on a site of Ni"}, {"member": "Sc on a site of Ni"}, {"member": "Ti on a site of Ni"}, {"member": "V on a site of Ni"}, {"member": "Cr on a site of Ni"}, {"member": "Mn on a site of Ni"}, {"member": "Fe on a site of Ni"}, {"member": "Co on a site of Ni"}, {"member": "Cu on a site of Ni"}, {"member": "Zn on a site of Ni"}, {"member": "Ga on a site of Ni"}, {"member": "Ge on a site of Ni"}, {"member": "As on a site of Ni"}, {"member": "Se on a site of Ni"}, {"member": "Y on a site of Ni"}, {"member": "Zr on a site of Ni"}, {"member": "Nb on a site of Ni"}, {"member": "Mo on a site of Ni"}, {"member": "Ru on a site of Ni"}, {"member": "Rh on a site of Ni"}, {"member": "Pd on a site of Ni"}, {"member": "Ag on a site of Ni"}, {"member": "Cd on a site of Ni"}, {"member": "In on a site of Ni"}, {"member": "Sn on a site of Ni"}, {"member": "Sb on a site of Ni"}, {"member": "Te on a site of Ni"}, {"member": "La on a site of Ni"}, {"member": "Hf on a site of Ni"}, {"member": "Ta on a site of Ni"}, {"member": "W on a site of Ni"}, {"member": "Re on a site of Ni"}, {"member": "Os on a site of Ni"}, {"member": "Ir on a site of Ni"}, {"member": "Pt on a site of Ni"}, {"member": "Au on a site of Ni"}, {"member": "Pb on a site of Ni"}, {"member": "Bi on a site of Ni"}]}, {"quantity": "the segregation energy on the next site, 3.0 Å from the fault's middle, in eV", "methods_and_checks": ["Each energy is against a site far from the fault, and is negative where the fault binds the guest. These segregation energies haven't been checked against measurements."], "members": [{"member": "a vacancy of Ni"}, {"member": "Li on a site of Ni"}, {"member": "Be on a site of Ni"}, {"member": "Mg on a site of Ni"}, {"member": "Al on a site of Ni"}, {"member": "Si on a site of Ni"}, {"member": "P on a site of Ni"}, {"member": "S on a site of Ni"}, {"member": "Ca on a site of Ni"}, {"member": "Sc on a site of Ni"}, {"member": "Ti on a site of Ni"}, {"member": "V on a site of Ni"}, {"member": "Cr on a site of Ni"}, {"member": "Mn on a site of Ni"}, {"member": "Fe on a site of Ni"}, {"member": "Co on a site of Ni"}, {"member": "Cu on a site of Ni"}, {"member": "Zn on a site of Ni"}, {"member": "Ga on a site of Ni"}, {"member": "Ge on a site of Ni"}, {"member": "As on a site of Ni"}, {"member": "Se on a site of Ni"}, {"member": "Y on a site of Ni"}, {"member": "Zr on a site of Ni"}, {"member": "Nb on a site of Ni"}, {"member": "Mo on a site of Ni"}, {"member": "Ru on a site of Ni"}, {"member": "Rh on a site of Ni"}, {"member": "Pd on a site of Ni"}, {"member": "Ag on a site of Ni"}, {"member": "Cd on a site of Ni"}, {"member": "In on a site of Ni"}, {"member": "Sn on a site of Ni"}, {"member": "Sb on a site of Ni"}, {"member": "Te on a site of Ni"}, {"member": "La on a site of Ni"}, {"member": "Hf on a site of Ni"}, {"member": "Ta on a site of Ni"}, {"member": "W on a site of Ni"}, {"member": "Re on a site of Ni"}, {"member": "Os on a site of Ni"}, {"member": "Ir on a site of Ni"}, {"member": "Pt on a site of Ni"}, {"member": "Au on a site of Ni"}, {"member": "Pb on a site of Ni"}, {"member": "Bi on a site of Ni"}]}]}